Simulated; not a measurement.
{"formula": "Li2S5O16", "space_group": "C2/c", "property": "electric field gradients and quadrupole couplings", "method": {"name": "r²SCAN", "program": "dft", "known_error": "In our tests on 74 crystals, 83 quadrupole couplings of various elements lay typically 10% from the measured ones, and within 25% four times in five, though small ones can be far off."}, "notes": ["The gradients are for atoms at rest. Vzz is the tensor's principal value of largest size. A coupling is the size of eQVzz/h, for the isotope's tabulated quadrupole moment Q (Stone, IAEA, INDC(NDS)-0833, 2021). A site's number counts its element's sites in the structure's order.", "The remaining notes are on the crystal's structure and ground state.", "The gap in r²SCAN is typically 20 to 30% too narrow, by our tests."], "caution": "Some of these results are doubtful; see the notes after them.", "values": {"sites": {"Li1": {"Vzz_1e21_V_per_m2": -0.179, "asymmetry": 0.45, "Vzz_axis": "towards a neighbouring O", "isotope": "7Li", "quadrupole_coupling_size_MHz": 0.173, "highest_NQR_line_MHz": 0.089}, "Li2": {"Vzz_1e21_V_per_m2": 0.067, "asymmetry": 0.37, "Vzz_axis": "towards a neighbouring O", "isotope": "7Li", "quadrupole_coupling_size_MHz": 0.065, "highest_NQR_line_MHz": 0.033}, "S1": {"Vzz_1e21_V_per_m2": -8.74, "asymmetry": 0.5, "isotope": "33S", "quadrupole_coupling_size_MHz": 14.7, "highest_NQR_line_MHz": 7.63}, "S2": {"Vzz_1e21_V_per_m2": -8.07, "asymmetry": 0.9, "isotope": "33S", "quadrupole_coupling_size_MHz": 13.5, "highest_NQR_line_MHz": 7.62}, "S3": {"Vzz_1e21_V_per_m2": 9.96, "asymmetry": 0.08, "isotope": "33S", "quadrupole_coupling_size_MHz": 16.7, "highest_NQR_line_MHz": 8.36}, "O1": {"Vzz_1e21_V_per_m2": 12.1, "asymmetry": 0.07, "isotope": "17O", "quadrupole_coupling_size_MHz": 7.46, "highest_NQR_line_MHz": 2.24}, "O2": {"Vzz_1e21_V_per_m2": 17.5, "asymmetry": 0.71, "isotope": "17O", "quadrupole_coupling_size_MHz": 10.8, "highest_NQR_line_MHz": 3.0}, "O3": {"Vzz_1e21_V_per_m2": 12.2, "asymmetry": 0.18, "isotope": "17O", "quadrupole_coupling_size_MHz": 7.54, "highest_NQR_line_MHz": 2.25}, "O4": {"Vzz_1e21_V_per_m2": 13.0, "asymmetry": 0.41, "isotope": "17O", "quadrupole_coupling_size_MHz": 8.02, "highest_NQR_line_MHz": 2.33}, "O5": {"Vzz_1e21_V_per_m2": 12.4, "asymmetry": 0.18, "isotope": "17O", "quadrupole_coupling_size_MHz": 7.66, "highest_NQR_line_MHz": 2.28}, "O6": {"Vzz_1e21_V_per_m2": 16.0, "asymmetry": 0.52, "isotope": "17O", "quadrupole_coupling_size_MHz": 9.92, "highest_NQR_line_MHz": 2.84}, "O7": {"Vzz_1e21_V_per_m2": 12.8, "asymmetry": 0.45, "isotope": "17O", "quadrupole_coupling_size_MHz": 7.93, "highest_NQR_line_MHz": 2.29}, "O8": {"Vzz_1e21_V_per_m2": 12.7, "asymmetry": 0.47, "isotope": "17O", "quadrupole_coupling_size_MHz": 7.87, "highest_NQR_line_MHz": 2.27}}}, "structure": {"cell": {"a": 18.689, "b": 6.672, "c": 10.008, "beta": 106.39}, "sites": [["Li", "4a", 0, 0, 0], ["Li", "4c", 0.25, 0.25, 0], ["S", "4e", 0, 0.6349, 0.25], ["S", "8f", 0.122, 0.3763, 0.3917], ["S", "8f", 0.1595, 0.0538, 0.2228], ["O", "8f", 0.0171, 0.2647, 0.8798], ["O", "8f", 0.0665, 0.4868, 0.2479], ["O", "8f", 0.0769, 0.2344, 0.4359], ["O", "8f", 0.0814, 0.0733, 0.1545], ["O", "8f", 0.1592, 0.4694, 0.9828], ["O", "8f", 0.1768, 0.284, 0.3226], ["O", "8f", 0.1796, 0.0942, 0.8303], ["O", "8f", 0.2099, 0.0872, 0.1412]], "relaxed_in": "r²SCAN", "starting_structure": "a calculated one from the Materials Cloud three-dimensional crystals database, as copied in the data set Massive Atomic Diversity"}, "ground_state": {"method": "r²SCAN", "program": "dft", "energy_above_hull_meV_per_atom": 0, "magnetic_order": "none"}, "notes_on_the_results": {"notes": ["Where the asymmetry is near 1, Vzz's sign and axis say little."]}, "run_times": {"this_property": ["r²SCAN single point with electric field gradients (46 atoms, 72 k-points): 23 s on 16 vCPUs (AMD EPYC)."]}}